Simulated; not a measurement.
{"formula": "CsCdNpI6", "space_group": "C2", "property": "Mössbauer parameters", "of": {"nucleus": "237Np"}, "method": {"name": "r²SCAN", "program": "dft", "known_error": "In our tests its isomer shifts missed 6 measured ones by 6 mm/s on average, of a range of 92."}, "notes": ["The parameters are for atoms at rest. They are calculated with harder PAW data than usual. Velocities are for the γ ray of 59.54 keV. They are calculated without the U, on the structure and in the magnetic order that r²SCAN+U gave. The coupling is eQVzz, for the ground level's tabulated quadrupole moment Q of +3886 mb (Stone, IAEA, INDC(NDS)-0833, 2021).", "The isomer shift is against NpAl₂, from the density at the nucleus by a straight line that is fitted to the measured shifts of 6 sites. So few sites, of which only one is in a metal, make the known error itself unsure. The one of Np(VI) was missed by 16 mm/s when it was left out of the fit. We haven't compared this nucleus's calculated couplings with measured ones.", "Spin–orbit coupling is left out, which can move the gradients at and beside Np and I. In our tests it moved some heavy elements' by next to nothing, and Bi's in Bi₂Se₃ by over half.", "The gradients are those of the magnetic state, whose order, uneven filling of the orbitals or slight distortion can give a site a gradient or an asymmetry that the structure's symmetry forbids.", "The remaining notes are on the crystal's structure and ground state.", "The ground state's moments on neptunium are the spins alone, without the orbital moments that spin–orbit coupling brings. The real moments on neptunium, and their order, may be quite different, or they may vanish.", "With spin–orbit coupling a gap in r²SCAN+U is usually too narrow, so it needn't be nearer the real one than the gap without.", "r²SCAN+U can choose the wrong magnetic order, or give one to a crystal that really has none."], "caution": "The crystal's structure or ground state is in some doubt; see the notes after the results.", "structure": {"cell": {"a": 7.979, "b": 13.605, "c": 8.685, "beta": 89.87}, "sites": [["Cs", "2a", 0, 0, 0], ["Cd", "2b", 0, 0.6662, 0.5], ["Np", "2b", 0, 0.3322, 0.5], ["I", "4c", 0.136, 0.5049, 0.2956], ["I", "4c", 0.1754, 0.8152, 0.2986], ["I", "4c", 0.1963, 0.1805, 0.2947]], "relaxed_in": "r²SCAN+U (U = 1 eV on Np)", "starting_structure": "a calculated one from the Alexandria database"}, "values": {"sites": {"Np": {"isomer_shift_mm_per_s": 27, "quadrupole_coupling_mm_per_s": null}}}, "ground_state": {"method": "r²SCAN+U", "program": "dft", "energy_above_hull_meV_per_atom": 31, "magnetic_order": "ferromagnetic", "kind_of_order_is_decided_in_this_method": false}, "notes_on_the_results": {"notes": ["At Np the calculation gives a quadrupole coupling eQVzz of −11.17 mm/s, from Vzz = −5.71 at 47° to its shortest bond (to I) and η = 0.31, with Vzz in 10²¹ V/m².", "No quadrupole coupling is given as a value, since the f shell may be partly filled, and this calculation can't be relied on for which of its orbitals are filled.", "No hyperfine field is given, since at Np it usually comes mostly from the 5f electrons' orbital moment, which needs spin–orbit coupling.", "The remaining notes are on the crystal's structure and ground state.", "The magnetic order is undecided, since the lowest states are too close to rank with confidence. The spins lie 7.9 Å or more apart and hardly couple, so they would be paramagnetic at all but the lowest temperatures.", "The electrons with a U may settle in several states, and this is the lowest that a search found in this cell. An order of f orbitals can distort a crystal far more here than it really does."]}, "run_times": {"this_property": ["r²SCAN single point (9 atoms, 3×3×3 k-mesh, spin-polarised): 96 s on 4 vCPUs (Intel Xeon).", "r²SCAN single point (9 atoms, 96 k-points, spin-polarised): 53 s on 16 vCPUs (Intel Xeon).", "r²SCAN single point with electric field gradients (9 atoms, 96 k-points, spin-polarised, 800 eV cutoff): 3.1 min on 16 vCPUs (Intel Xeon).", "Together these used 70 vCPU-minutes."]}}